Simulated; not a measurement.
{"formula": "CdAl2SiO6", "space_group": "C2/c", "property": "refractive index and optical absorption", "method": {"name": "r²SCAN by independent particles, moved to HSE06's gap, without excitons, local fields, phonons or spin–orbit coupling", "program": "dft", "known_error": "In our tests on 54 crystals with direct gaps over 1.2 eV, it missed the refractive index measured below the gap by 3% on average, while Abbe numbers were about a quarter too high, and absorption near the edge was often only half the measured."}, "notes": ["The remaining notes are on the crystal's structure and ground state.", "The gap in r²SCAN is typically 20 to 30% too narrow, by our tests."], "values": {"refractive_index_at_long_wavelengths": 1.69, "electronic_permittivity": 2.86, "refractive_index_at_589_nm": 1.71, "refractive_index_at_589_nm_by_polarisation": {"at 5° from a": 1.69, "along b": 1.71, "nearly perpendicular to the ab plane": 1.73}, "birefringence_at_long_wavelengths": 0.047, "birefringence_at_589_nm": 0.047, "abbe_number": 54, "onset_of_direct_absorption_at_1_per_μm_eV": 4.54, "onset_above_band_gap_eV": 0.09, "onset_of_direct_absorption_at_10_per_μm_eV": 6.36, "direct_absorption_at_589_nm_per_μm": 0, "efficiency_of_an_ideal_solar_cell_0.5_μm_thick_by_direct_absorption_percent": 0.0}, "structure": {"cell": {"a": 8.641, "b": 10.502, "c": 5.648, "beta": 115.31}, "sites": [["Cd", "4e", 0, 0.1077, 0.25], ["Al", "8f", 0.1297, 0.4214, 0.1631], ["Si", "4e", 0, 0.8116, 0.25], ["O", "8f", 0.0923, 0.2629, 0.026], ["O", "8f", 0.1215, 0.4435, 0.47], ["O", "8f", 0.1308, 0.0903, 0.6963]], "relaxed_in": "r²SCAN", "starting_structure": "a calculated one from the Alexandria database"}, "ground_state": {"method": "r²SCAN", "program": "dft", "energy_above_hull_meV_per_atom": 70, "magnetic_order": "none"}, "notes_on_the_results": {"notes": ["Every transition is moved up by 1.11 eV, which makes the least direct gap 4.48 eV, as in HSE06. The band gap in HSE06 is 4.45 eV, and without phonons nothing is absorbed between the two.", "The transition across r²SCAN's least direct gap, at Γ, is weak: its Kane energy 2|p|²/m is 0.99 eV, as a mean over polarisations. The first transition at that point whose mean Kane energy is 1 eV or more lies 1.76 eV higher.", "Some polarisation reaches 1 per μm at 4.48 eV, and at 5.53 eV all of them do, a spread of 1.05 eV. The first polarisation lies nearly perpendicular to the bc plane and the last along b, 90° apart.", "Up to 11 eV, the mean ε₂, smoothed by 0.1 eV, has peaks of 1.4 at 8.1 eV and 2.3 at 10.3 eV.", "The onsets share the error of HSE06's gap. In our tests on crystals other than halides to which it gave 4 to 6 eV, HSE06 missed 14 measured band gaps by 0.4 eV on average, nearly always too narrow, and 28 edges of absorption by as much, either way."]}, "run_times": {"this_property": ["HSE06 single point with band energies (20 atoms, 24 k-points, bands at 3 k-points): 26 s on 16 vCPUs (Intel Xeon).", "r²SCAN single point with independent-particle optics (20 atoms, 80 k-points, 120 bands, k·p interpolation between the k-points): 82 s on 4 vCPUs (Intel Xeon).", "r²SCAN single point with independent-particle optics (20 atoms, 80 k-points, 1 k-point for the optics, 30 empty bands): 28 s on 4 vCPUs (Intel Xeon).", "Together these used 14 vCPU-minutes."]}}